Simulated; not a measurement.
{"formula": "V4FeRh4", "space_group": "I4/mmm", "property": "magnetocrystalline anisotropy and orbital moments", "method": {"name": "r²SCAN with spin–orbit coupling, in the projected form, by second variation, summed by tetrahedra, without the spins' canting", "program": "dft", "known_error": "On 20 ferromagnetic metals in our tests, given their measured structures and orders, it had the measured easy direction for 16 and the anisotropy constant within a factor of two for 10, but another order can reverse its sign. r²SCAN has no unique form for spins that can tilt. On 60 random magnets with small cells, in the DFT code but with smearing, older PAW data and coarser k-meshes, the spin–orbit part in its multicollinear form, which we trust less, differed from the projected form's by a median of 21%, and had the other sign for 6."}, "notes": ["In the calculated order, spins are opposed in all of the Fe–V pairs at 2.59 Å and in none of the V–V pairs at 2.74 Å. The real crystal's pattern can be another.", "The anisotropy is for 0 K, and includes the dipolar energy. We haven't tested the orbital moments against measurements.", "The remaining notes are on the crystal's structure and ground state.", "r²SCAN puts the magnetic metals Cr, Fe and Co too low in energy beside many of their compounds, so one that has been made can seem unstable, most of all where that element is among its competing phases.", "r²SCAN can give a metal moments that are too large, or that the real one lacks, and can choose the wrong order."], "values": {"anisotropy_constant_MJ_per_m3": -0.37, "anisotropy_energy_meV_per_magnetic_atom": -0.055, "easy_plane_at_right_angles_to": "c", "direction_is_clear_of_the_k_point_error": true, "spin_magnetisation_T": 0.07, "orbital_moments_μB": {"spins along c": {"V": -0.006, "Fe": 0.051, "Rh": 0.012}, "spins along a": {"V": -0.012, "Fe": 0.06, "Rh": 0.011}}}, "structure": {"cell": {"a": 8.032, "c": 3.732}, "sites": [["V", "8i", 0.323, 0, 0], ["Fe", "2a", 0, 0, 0], ["Rh", "8h", 0.3344, 0.3344, 0]], "relaxed_in": "r²SCAN", "starting_structure": "a calculated one from the Alexandria database"}, "ground_state": {"method": "r²SCAN", "program": "dft", "energy_above_hull_meV_per_atom": 114, "magnetic_order": "ferrimagnetic"}, "notes_on_the_results": {"notes": ["Spin–orbit coupling is added to the collinear state by second variation. In r²SCAN the spin moments within atomic spheres are V 0.79, Fe −2.59, Rh −0.07 μB. The magnetic atoms are taken to be those of V and Fe.", "The spins lie in the plane at right angles to c. Along c they cost 0.055 meV per magnetic atom more, so K = −0.366 MJ/m³, to within about 0.082 from the k-points and how they are summed.", "In meV per magnetic atom, the energy along a less that along c is made of −0.077 from spin–orbit coupling in second variation with smearing, +0.009 from removing the smearing and +0.013 from the dipolar fields between the atoms (without a sample's shape). Half the change in each element's spin–orbit energy is V −0.022, Fe −0.010, Rh −0.046. That splits what two elements cause together equally between them, and would add up to the first part if second order were exact.", "Orbital moments are means over a site's atoms, projected on orthogonalised (Löwdin) atomic orbitals, in second variation, and positive where parallel to the atom's spin.", "The anisotropy field 2|K|/M would be 12.3 T, but no field, magnetic hardness or energy product is given as a value where μ₀M is under 0.2 T.", "The dipolar part is summed over the spin density of the run without spin–orbit coupling. It leaves out each atom's field on itself, taking an atom to be all the points that lie nearest to it.", "In its projected form, r²SCAN sees the spin density only along the direction that is being tested, so a tilt of the spins away from that direction has no exchange field. Symmetry lets the spins cant when they lie along some of these directions. The projected form leaves out the energy of that canting, which can exceed the whole anisotropy, and reverse its sign.", "The finest k-mesh has 2,880 points. The directions' energies are summed on it by tetrahedra, which have no smearing but converge more slowly with the k-mesh. The density, the spin and orbital moments and the elements' shares have a Gaussian smearing of 0.1 eV. The PAW data and the cutoff, of 561 eV, are the defaults of the DFT code."]}, "run_times": {"this_property": ["r²SCAN single point (9 atoms, 360 k-points, spin-polarised): 19 s on 4 vCPUs (Intel Xeon).", "NumPy and SciPy, dipolar sum over the spin density: 4 s on 4 vCPUs (Intel Xeon).", "r²SCAN single point with force-theorem magnetic anisotropy, continued from the converged state (9 atoms, 360 k-points, 2,880-point k-mesh for the non-self-consistent bands, spin-polarised): 2.5 min on 4 vCPUs (Intel Xeon).", "Together these used 12 vCPU-minutes."]}}